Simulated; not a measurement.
{"formula": "Rb2PbO3", "space_group": "Pnma", "property": "point defect", "of": {"defect": "interstitial Rb"}, "method": {"name": "r²SCAN supercell at one k-point, searched from several starting structures in PBEsol, corrected for its size, and set against HSE06's band edges", "program": "VASP 6.6.1, with our DFT code for the band edges and the permittivity, and pydefect 0.10.1 for the correction"}, "notes": ["Charges from +1 to −1 were calculated, in a supercell of 48 atoms whose images lie 9.6 Å apart. There, at one mean-value k-point, away from Γ, VASP relaxed four defect structures with PBEsol, and then, with r²SCAN, the best at each charge that the defect held. A relaxation stops, often at its first step in the second functional, once it is predicted to gain under 4 meV more in the first or 8 meV in the second, and that gain is counted. One that runs out of steps may have up to 50 meV left. The size correction (after Kumagai and Oba) uses a static permittivity of 7.5 to 12.8 by axis.", "Only its likeliest places were calculated, so a lower one may have been missed.", "The remaining notes are on the crystal's structure and ground state.", "The gap in r²SCAN is typically 20 to 30% too narrow, by our tests."], "caution": "Some of these results are doubtful; see the notes after them.", "structure": {"cell": {"a": 6.061, "b": 10.911, "c": 7.392}, "sites": [["Rb", "8d", 0.2346, 0.087, 0.1076], ["Pb", "4c", 0.2657, 0.25, 0.6571], ["O", "4c", 0.3376, 0.25, 0.3885], ["O", "8d", 0.0068, 0.1201, 0.7289]], "relaxed_in": "r²SCAN", "starting_structure": "a measured one from the Crystallography Open Database"}, "values": {"stable_charges": null, "transition_levels": null, "formation_energy_with_fermi_level_at_valence_band_top_eV": null, "formation_energy_with_fermi_level_in_mid_gap_eV": null}, "ground_state": {"method": "r²SCAN", "program": "our DFT code", "energy_above_hull_meV_per_atom": 0, "magnetic_order": "none"}, "notes_on_the_results": {"notes": ["The band edges are HSE06's, by our DFT code, 2.7 eV apart. Aligned by the mean electrostatic potential, HSE06's valence-band top lies 0.64 eV below r²SCAN's, and its conduction-band bottom 0.24 eV above r²SCAN's, whose gap is 1.85 eV with the supercell's settings. These values leave out spin–orbit coupling, which hardly changes the ground state's gap. Unless it is said below, a deep level stays put while those edges move, so its depth changes by that edge's shift.", "The defect's levels aren't settled, since at a charge of +1 and −1 the whole cell rearranged. Started from the same rearrangement, the perfect supercell gains nothing that matters in PBEsol, so the rearrangement is the defect's own, and reaches too far for this cell.", "These further numbers aren't settled. A state at a charge of +1 isn't counted, since the whole cell rearranged. r²SCAN has only that state, and so no level. The formation energy in mid-gap is then 1.03 eV, under the conditions of growth that favour the defect most."], "on_the_method": {"known_error": "This sort of defect wasn't checked systematically, but donors' levels deeper than 0.1 eV were 0.4 eV from measured ones on average, and anion vacancies' 0.6 eV; formation energies were 0.5 eV off for Schottky and Frenkel pairs, nearly all in halides, and a like calculation of neutral oxygen vacancies was 0.8 eV off."}}, "run_times": {"this_property": ["Our DFT code, r²SCAN single point (24 atoms, 24 k-points): 15 s on 4 vCPUs (Intel Xeon).", "Our DFT code, HSE06 single point with band energies (24 atoms, 24 k-points, bands at 1 k-point): 97 s on 16 vCPUs (AMD EPYC).", "Our DFT code, r²SCAN single point with band energies (24 atoms, 54 k-points, bands at 4 k-points): 31 s on 4 vCPUs (Intel Xeon).", "Our DFT code, r²SCAN DFPT Γ-point phonons, permittivity and Born charges with their ground state (24 atoms, 36 k-points, further k-points of its own for the field's response): 3.9 min on 16 vCPUs (Intel Xeon).", "pydefect, finite-size charge corrections, 5 runs: 2 to 4 s each on 4 vCPUs (Intel Xeon), summing to 16 s.", "Its runs, timed or not, include those on the perfect crystal, and any on an element, but not those behind its hull of competing phases."]}}